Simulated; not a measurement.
{"formula": "La6Ag3N", "space_group": "P2_1/c", "property": "electric field gradients and quadrupole couplings", "method": {"name": "r²SCAN", "program": "dft", "known_error": "In our tests on 74 crystals, none a known magnet or with a U, 83 quadrupole couplings lay typically 10% from the measured ones, but small ones can be far off, and in four salts with nearly degenerate d orbitals Fe's Mössbauer splittings were mostly 1.6 to 3 times too large."}, "notes": ["The gradients are for atoms at rest. Vzz is the tensor's principal value of largest size. A coupling is the size of eQVzz/h, for the isotope's tabulated quadrupole moment Q (Stone, IAEA, INDC(NDS)-0833, 2021). A site's number counts its element's sites in the structure's order.", "The gradients are those of the magnetic state, whose order, uneven filling of the orbitals or slight distortion can give a site a gradient or an asymmetry that the structure's symmetry forbids. Where it makes a site's atoms differ, the largest is given. An NQR line leaves out the hyperfine field of that order, which would split it."], "caution": "Some of these results are doubtful; see the notes after them.", "values": {"sites": {"La1": {"Vzz_1e21_V_per_m2": -13.3, "asymmetry": 0.2, "isotope": "139La", "quadrupole_coupling_size_MHz": 66.2, "highest_NQR_line_MHz": 14.1}, "La2": {"Vzz_1e21_V_per_m2": -15.9, "asymmetry": 0.35, "isotope": "139La", "quadrupole_coupling_size_MHz": 79.0, "highest_NQR_line_MHz": 16.7}, "La3": {"Vzz_1e21_V_per_m2": -12.6, "asymmetry": 0.7, "isotope": "139La", "quadrupole_coupling_size_MHz": 62.8, "highest_NQR_line_MHz": 12.8}, "Ag1": {"Vzz_1e21_V_per_m2": 6.2, "asymmetry": 0.45}, "Ag2": {"Vzz_1e21_V_per_m2": 9.29, "asymmetry": 0.71}, "N": {"Vzz_1e21_V_per_m2": 0.22, "asymmetry": 0.91, "Vzz_axis": "at 40° to its shortest bond (to La)", "isotope": "14N", "quadrupole_coupling_size_MHz": 0.111, "highest_NQR_line_MHz": 0.108}}}, "structure": {"cell": {"a": 7.037, "b": 7.889, "c": 12.209, "beta": 119.77}, "sites": [["La", "4e", 0.1424, 0.1566, 0.4485], ["La", "4e", 0.3056, 0.7102, 0.4323], ["La", "4e", 0.4158, 0.0415, 0.2709], ["Ag", "2a", 0, 0, 0], ["Ag", "4e", 0.1762, 0.1099, 0.7493], ["N", "2d", 0.5, 0, 0.5]], "relaxed_in": "r²SCAN", "starting_structure": "a calculated one from the Alexandria database"}, "ground_state": {"method": "r²SCAN", "program": "dft", "energy_above_hull_meV_per_atom": 76, "magnetic_order": "ferromagnetic", "kind_of_order_is_decided_in_this_method": false}, "notes_on_the_results": {"notes": ["By Löwdin's projections, N's p orbital along the axis of Vzz holds 1.36 electrons, and the two across it 1.37 each on average. These counts move charge from anions to cations, so they compare only between sites with like neighbours, and to about 0.03 electron. In our tests an imbalance of under 0.2 electron followed the gradient poorly.", "At La1, La2, La3, Ag1 and Ag2, a coarser mesh of k-points may change the gradient by up to a quarter, or by 0.04 × 10²¹ V/m² where it is small.", "Where the asymmetry is near 1, Vzz's sign and axis say little.", "The remaining notes are on the crystal's structure and ground state.", "The magnetic order is undecided, since a rougher run with opposed spins, which are slight within the atomic spheres, ended near or below parallel spins and wasn't followed up. DFT often gives a metal weak moments that the real one lacks, so this one's may not be real."]}, "run_times": {"this_property": ["r²SCAN single point with electric field gradients, 2 runs (20 atoms, spin-polarised): 2.2 min (168 k-points) and 5.7 min (336 k-points) on 16 vCPUs (Intel Xeon).", "r²SCAN single point (20 atoms, 168 k-points, spin-polarised): 5.4 min on 16 vCPUs (Intel Xeon).", "Together these used 3.6 vCPU-hours."]}}